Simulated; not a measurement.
{"formula": "BaCuAuGe2", "space_group": "I-4m2", "property": "Mössbauer parameters", "of": {"nucleus": "197Au"}, "method": {"name": "r²SCAN", "program": "dft", "known_error": "Those of linear gold(I) were 11 to 38% too small, and those of square-planar gold(III) up to 1.9 mm/s off, most of all where the measured one is near zero."}, "notes": ["Spin–orbit coupling is left out, which can move the gradients at and beside Au. In our tests it moved some heavy elements' by next to nothing, and Bi's in Bi₂Se₃ by over half.", "The line was fitted to shifts from −1.47 to +2.45 mm/s, so one outside that range may be further off."], "values": {"sites": {"Au": {"isomer_shift_mm_per_s": null, "quadrupole_splitting_mm_per_s": 0.14, "Vzz_1e21_V_per_m2": 1.35, "asymmetry": 0, "Vzz_axis": "along c"}}}, "structure": {"cell": {"a": 4.518, "c": 10.531}, "sites": [["Ba", "2a", 0, 0, 0], ["Cu", "2c", 0, 0.5, 0.25], ["Au", "2d", 0, 0.5, 0.75], ["Ge", "4e", 0, 0, 0.3726]], "relaxed_in": "r²SCAN", "starting_structure": "a calculated one from the Alexandria database"}, "ground_state": {"method": "r²SCAN", "program": "dft", "energy_above_hull_meV_per_atom": 52, "magnetic_order": "none"}, "notes_on_the_results": {"notes": ["The parameters are for atoms at rest. Velocities are for the γ ray of 77.3 keV. The splitting has the sign of eQVzz, for the ground level's tabulated quadrupole moment Q of +547 mb (Stone, IAEA, INDC(NDS)-0833, 2021).", "At Au the isomer shift comes out as +2.88 mm/s.", "By Löwdin's projections in the DFT code, Au's d orbitals hold 9.59 electrons, and dxy + dx²−y² − (dxz + dyz)/2 − dz² is +0.01, with z along the axis of Vzz. These counts move charge from anions to cations, so they compare only between sites with like neighbours, and to about 0.03 electron. A positive imbalance makes Vzz more positive, but uneven p orbitals, which aren't counted, often outweigh it.", "The isomer shift is against a source in Pt, from the density at the nucleus by a straight line that is fitted to the measured shifts of 12 sites. It misses those by nearly a fifth of their range, so the shift isn't given as a value."]}, "run_times": {"this_property": ["r²SCAN single point with electric field gradients (5 atoms, 3,888 k-points): 43 s on 4 vCPUs (Intel Xeon).", "r²SCAN single point with electric field gradients on a coarser k-mesh as a check (5 atoms, 1,728 k-points): 15 s on 4 vCPUs (Intel Xeon).", "r²SCAN single point (5 atoms, 864 k-points): 25 s on 4 vCPUs (AMD EPYC).", "Together these used 5.5 vCPU-minutes."]}}